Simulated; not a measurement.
{"subject": "Segregation of F to the coincidence interface of Rh(111) with Ti-terminated TiN(111)", "series": ["Guests at the coincidence interface of Rh(111) with Ti-terminated TiN(111), in which the guest changes", "F at the interfaces of Rh (fcc), in which the other material or the faces that meet changes"], "method": "Plane-wave PAW r²SCAN, at a cutoff of 570 eV, with no spin–orbit coupling, zero-point energy or entropy. The periodic cell has 187 sites and one guest for every 1.00 nm² of the interface, 10.7 Å from its images. Its size is fixed, and its second interface, whose atoms are held, is 13.2 Å away across the Rh. The learned potential PET-MAD proposed forms at the interface from 72 starts. r²SCAN relaxed 8 of those forms, mostly the likeliest to be lowest. The perfect crystal, in a cell of 108 sites, was searched likewise. The starts had the guest both on sites and in holes, and an atom that it replaces goes to the perfect crystal. A guest beside a vacancy wasn't tried, and a large one may lie lower there. Nor was it tried on the sites of the TiN or inside that, where it may lie lower. Relaxations ran to 0.015 eV/Å, looser than the program's default, on 4 k-points with a Gaussian smearing of 0.25 eV. Each energy is a single point on 25 k-points, at a smearing of 0.15 eV, with a search for lower electronic states, extrapolated to no smearing. In those the program solves a few k-points and interpolates to the rest, which isn't its default, and the search's trials take a coarser mesh. The other cells' meshes are about as dense. The other methods are such single points on r²SCAN's lowest structures, scaled to their own volume of Rh: PBEsol (510 eV, lengths × 0.9943) and RPBE (510 eV, lengths × 1.0142). Neighbours are an element's atoms up to 1.25 times as far as its nearest. A segregation energy is a form's energy less that of the guest's lowest form in the perfect crystal, so a negative one means that the interface binds it. Whether the guest would dissolve or precipitate isn't tested.", "known_errors": "In our tests on 6 cases at interfaces, twice the area moved the lowest segregation energy by 0.04 eV on average (8% of the mean size, and at most 0.11 eV), and the change in the work of separation by 0.07 eV on average (8% of the mean size, and at most 0.18 eV). Harder searches on other potentials found a form over 0.05 eV lower, in the bulk or at the interface, in none of 20 random cases, and on the faces in 4 of 20. None of those tests had a compound wire or SiO2. ", "lab_check": "Too few measurements could be compared to pass or fail our segregation energies at interfaces. Against the only one, a loosely measured enthalpy at Al's interface with Al₂O₃, r²SCAN bound the guest too weakly, by 57% of the measured size.", "clean_interface": {"method": "r²SCAN", "surface_cells_of_wire_and_partner": [16, 13], "angle_between_their_shortest_lattice_vectors_deg": 13.9, "wire_strain_percent": 0, "partner_principal_strains_percent": [-0.4, -0.4], "wire_thickness_A": 13.2, "partner_thickness_A": 9.4, "wire_atoms_in_a_full_layer": 16, "wire_atoms_added_at_the_interface": 0, "wires_outer_layers": [{"atoms": 16, "spacing_from_the_partners_first_layer_A": 2.15}], "pairs_across_the_interface": {"Rh-N": {"shortest_A": 3.32}, "Rh-Ti": {"shortest_A": 2.34, "within_3.62_A": {"pairs_per_nm2": 54.0, "mean_A": 2.91}}}, "work_of_separation_J_m2": 5.56, "work_of_parting_one_layer_within_the_wire_J_m2": 3.4, "found_by": "learned potentials' searches over translations and the number of the wire's atoms, with the lowest forms relaxed in r²SCAN. The orientation and termination were chosen, and the interface was kept sharp."}, "in_the_perfect_crystal": [{"form": "in place of Rh", "r²SCAN": {"site_without_the_guest": {"neighbours": "12 Rh at a mean 2.69 Å", "Voronoi_volume_A3": 13.7}, "guest_off_that_site_A": 0.56, "guest_to_neighbours_A": {"Rh": [2.29, 2.31, 2.31, 2.75, 2.75, 2.76, 2.76, 2.77, 2.77]}, "guest_Voronoi_volume_A3": 13.7, "largest_move_of_the_host_A": 0.06, "guest_Bader_charge_e": -0.68, "guest_Hirshfeld_moment_muB": 0.0}, "PBEsol": {"guest_Hirshfeld_moment_muB": 0.0}, "RPBE": {"guest_Hirshfeld_moment_muB": 0.0}}, {"form": "interstitial", "r²SCAN": {"nearest_site_of_the_clean_cell_A": 1.64, "guest_to_neighbours_A": {"Rh": [1.99, 1.99, 1.99, 1.99]}, "guest_Voronoi_volume_A3": 11.0, "largest_move_of_the_host_A": 0.34, "guest_Bader_charge_e": -0.65, "guest_Hirshfeld_moment_muB": 0.0, "above_the_lowest_eV": 1.42}}], "at_the_interface": [{"form": "interstitial, 0.5 Å from the plane, towards the TiN", "such_places_per_nm2": 1.0, "r²SCAN": {"nearest_site_of_the_clean_cell_A": 1.87, "guest_to_neighbours_A": {"Ti": [1.97, 1.97, 1.97], "Rh": [2.45, 2.45, 2.45], "N": [2.46, 2.46, 2.46]}, "guest_Voronoi_volume_A3": 10.0, "largest_move_of_the_host_A": 0.2, "guest_Bader_charge_e": -0.8, "guest_Hirshfeld_moment_muB": 0.0, "segregation_energy_eV": -2.27}, "PBEsol": {"guest_Hirshfeld_moment_muB": 0.0}, "RPBE": {"guest_Hirshfeld_moment_muB": 0.0}}, {"form": "in place of Rh, on the plane", "such_places_per_nm2": 3.0, "r²SCAN": {"site_without_the_guest": {"neighbours": "3 Ti at a mean 2.73 Å, 9 Rh at a mean 2.71 Å and 3 N at a mean 3.72 Å", "Voronoi_volume_A3": 14.1}, "guest_off_that_site_A": 1.16, "guest_to_neighbours_A": {"Ti": [1.98, 2.01, 2.09], "N": [2.7, 2.75, 2.79], "Rh": [2.72, 2.76, 2.9, 3.1, 3.12, 3.17]}, "guest_Voronoi_volume_A3": 13.5, "largest_move_of_the_host_A": 0.1, "guest_Bader_charge_e": -0.81, "guest_Hirshfeld_moment_muB": 0.0, "segregation_energy_eV": -2.2}}, {"form": "in place of Rh, on the plane", "such_places_per_nm2": 3.0, "r²SCAN": {"site_without_the_guest": {"neighbours": "1 Ti at a mean 2.37 Å and 9 Rh at a mean 2.71 Å", "Voronoi_volume_A3": 14.1}, "guest_off_that_site_A": 1.3, "guest_to_neighbours_A": {"Ti": [1.95, 2.08, 2.09], "Rh": [2.46, 2.78, 2.9], "N": [2.66, 2.72, 2.84]}, "guest_Voronoi_volume_A3": 13.3, "largest_move_of_the_host_A": 0.18, "guest_Bader_charge_e": -0.81, "guest_Hirshfeld_moment_muB": 0.0, "segregation_energy_eV": -2.14}}, {"form": "interstitial, 0.5 Å from the plane, towards the TiN", "such_places_per_nm2": 3.0, "r²SCAN": {"nearest_site_of_the_clean_cell_A": 1.78, "guest_to_neighbours_A": {"Ti": [1.95, 1.97, 1.98], "Rh": [2.19, 2.45], "N": [2.47, 2.48, 2.49]}, "guest_Voronoi_volume_A3": 9.7, "largest_move_of_the_host_A": 0.31, "guest_Bader_charge_e": -0.79, "guest_Hirshfeld_moment_muB": 0.0, "segregation_energy_eV": -2.0}}, {"form": "in place of Rh, on the plane", "such_places_per_nm2": 1.0, "r²SCAN": {"site_without_the_guest": {"neighbours": "9 Rh at a mean 2.72 Å, 3 Ti at a mean 2.70 Å and 1 N at a mean 3.32 Å", "Voronoi_volume_A3": 14.1}, "guest_off_that_site_A": 0.93, "guest_to_neighbours_A": {"Ti": [2.05, 2.05, 2.05], "N": [2.43]}, "guest_Voronoi_volume_A3": 13.4, "largest_move_of_the_host_A": 0.06, "guest_Bader_charge_e": -0.79, "guest_Hirshfeld_moment_muB": 0.0, "segregation_energy_eV": -1.97}}, {"form": "interstitial, 0.5 Å from the plane, towards the TiN", "such_places_per_nm2": 3.0, "r²SCAN": {"nearest_site_of_the_clean_cell_A": 1.71, "guest_to_neighbours_A": {"Ti": [1.94, 1.98, 1.98], "Rh": [2.12, 2.59], "N": [2.44, 2.48, 2.52]}, "guest_Voronoi_volume_A3": 9.8, "largest_move_of_the_host_A": 0.41, "guest_Bader_charge_e": -0.79, "guest_Hirshfeld_moment_muB": 0.0, "segregation_energy_eV": -1.95}}, {"form": "in place of Rh, on the plane (the roomiest site)", "such_places_per_nm2": 3.0, "r²SCAN": {"site_without_the_guest": {"neighbours": "2 Ti at a mean 2.62 Å, 9 Rh at a mean 2.71 Å and 2 N at a mean 3.71 Å", "Voronoi_volume_A3": 14.2}, "guest_off_that_site_A": 1.04, "guest_to_neighbours_A": {"Ti": [1.98, 2.07, 2.2], "N": [2.44], "Rh": [2.64, 2.65, 2.81, 2.97, 3.23, 3.25]}, "guest_Voronoi_volume_A3": 13.4, "largest_move_of_the_host_A": 0.15, "guest_Bader_charge_e": -0.8, "guest_Hirshfeld_moment_muB": 0.0, "segregation_energy_eV": -1.91}}, {"form": "in place of Rh, 3.4 Å from the plane (the tightest site)", "such_places_per_nm2": 1.0, "r²SCAN": {"site_without_the_guest": {"neighbours": "12 Rh at a mean 2.68 Å", "Voronoi_volume_A3": 13.7}, "guest_off_that_site_A": 0.57, "guest_to_neighbours_A": {"Rh": [2.3, 2.33, 2.34, 2.63, 2.67, 2.77, 2.78, 2.79, 2.83]}, "guest_Voronoi_volume_A3": 13.7, "largest_move_of_the_host_A": 0.13, "guest_Bader_charge_e": -0.7, "guest_Hirshfeld_moment_muB": 0.0, "segregation_energy_eV": -0.64}}], "lowest_form": {"segregation_energy_eV": {"r²SCAN": -2.27, "PBEsol": -2.32, "RPBE": -2.03}, "agreement": "The methods agree on the sign. In r²SCAN, PBEsol and RPBE the interface binds the guest. They span 0.29 eV, or 13% of the largest."}, "cohesion": {"method": "The cell is parted between its two materials by 13 Å of vacuum, with a dipole correction, and relaxed. The change in the work of separation is the guest's energy on the faces less that in its lowest form at the interface (Rice and Wang's measure), so a positive one strengthens it and a negative one embrittles it. This is ideal brittle parting, with no plasticity, and it matters only as far as the guest gathers there. r²SCAN relaxed 4 of the potential's forms on the faces. The two materials stay joined at the cell's second interface.", "lab_check": "This sort missed its lab check, of the sign of a guest's effect on adhesion. With the guest in the lowest form that counted on either face, r²SCAN (in some cases r²SCAN+rVV10) had the right sign in 12 of 13 cases where it lowers a measured adhesion, and in 6 of 11 where it raises one (3 of 11 before we found values on oxides' faces unsound, and stopped counting them). With the guest kept on the wire's face those were 9 of 13 and 9 of 11. Most of the measurements are loose, and a bare face can be far more reactive than a real one.", "doubts": ["Some of these results are doubtful; see the notes after them."], "with_the_guest_on_the_face_of_the_wire": {"form": "added, 1.6 Å beyond the outermost plane of the face of Rh", "r²SCAN": {"guest_to_neighbours_A": {"Rh": [2.22, 2.23, 2.23]}, "largest_move_of_the_host_A": 0.05, "guest_Bader_charge_e": -0.65, "guest_Hirshfeld_moment_muB": 0.01, "change_in_work_function_eV": 0.18, "segregation_energy_eV": -3.73}, "PBEsol": {"guest_Hirshfeld_moment_muB": 0.0}, "RPBE": {"guest_Hirshfeld_moment_muB": 0.0}, "change_in_work_of_separation_eV_per_guest": {"r²SCAN": -1.46, "PBEsol": -1.65, "RPBE": -1.59}, "at_this_coverage": {"r²SCAN": {"J_m2": -0.23, "percent_of_the_clean_work": -4.2}}, "agreement": "The methods agree on the sign. In r²SCAN, PBEsol and RPBE it lowers the work of this parting, which isn't the easiest. They span 0.19 eV, or 12% of the largest."}, "with_the_guest_on_the_face_of_the_other_material": {"form": "added, 1.2 Å beyond the outermost plane of the face of TiN", "r²SCAN": {"guest_to_neighbours_A": {"Ti": [2.13, 2.13, 2.13], "N": [2.92, 2.92, 2.92]}, "largest_move_of_the_host_A": 0.03, "guest_Bader_charge_e": -0.83, "guest_Hirshfeld_moment_muB": 0.05, "change_in_work_function_eV": -0.06, "segregation_energy_eV": -6.43}, "PBEsol": {"guest_Hirshfeld_moment_muB": 0.04}, "RPBE": {"guest_Hirshfeld_moment_muB": 0.05}, "change_in_work_of_separation_eV_per_guest": {"r²SCAN": -4.16, "PBEsol": -4.33, "RPBE": -4.22}, "at_this_coverage": {"r²SCAN": {"J_m2": -0.67, "percent_of_the_clean_work": -12.0}}, "agreement": "The methods agree on the sign. In r²SCAN, PBEsol and RPBE it lowers the work of separation of the interface. They span 0.17 eV, or 4% of the largest."}, "notes_on_the_results": {"doubts": ["In r²SCAN, PBEsol and RPBE, on the faces, the cell without the guest is magnetic, and the guest can change its moments.", "The clean Rh parts more easily within itself, so this isn't where the joint would break, and its own atoms may also gain by staying on the other face."]}}, "structure": {"about": "The lowest form at the interface, relaxed in r²SCAN, in Å, from the guest outwards. The interface is normal to z.", "cell": [[10.749, 0.0, 0.0], [-5.375, 9.309, 0.0], [5.375, -3.103, 22.64]], "atoms": "F 0.00 0.00 0.00; Ti -1.32 -1.36 0.54; Ti -0.52 1.83 0.54; Ti 1.84 -0.46 0.54; Rh -1.40 -0.76 -1.86; Rh 1.36 -0.82 -1.86; Rh 0.04 1.60 -1.86; N 0.44 -1.68 1.75; N -1.68 0.46 1.75; N 1.24 1.22 1.75; Ti 0.00 0.00 2.93; Rh -0.09 -3.07 -1.57; Rh -2.62 1.62 -1.56; Rh 2.71 1.47 -1.57; Ti 0.86 -3.34 0.59; Ti -3.32 0.93 0.59; Ti 2.46 2.42 0.59; N 3.35 -0.95 1.79; N -2.50 -2.42 1.79; N -0.85 3.38 1.79; Rh 0.00 0.00 -3.96; Ti -0.82 -2.88 2.97; Ti -2.08 2.16 2.97; Ti 2.91 0.73 2.97; Ti 2.08 -2.16 2.98; Ti -2.91 -0.72 2.98; Ti 0.83 2.88 2.98; Rh -2.71 -3.02 -1.54; Rh 3.98 -0.83 -1.54; Rh -1.27 3.87 -1.54; Rh -4.04 -0.70 -1.54; Rh 2.63 -3.14 -1.54; Rh 1.41 3.85 -1.54; N -1.24 -1.19 4.19; N 1.65 -0.47 4.19; N -0.42 1.67 4.19; Ti -4.15 -1.95 0.59; Ti 3.76 -2.62 0.59; Ti 0.39 4.57 0.59; Ti -2.06 -4.11 0.58; Ti -2.53 3.84 0.58; Ti 4.59 0.27 0.58; Rh -1.38 -2.33 -3.90; Rh 2.71 -0.03 -3.90; Rh -1.33 2.37 -3.90; Rh 1.33 -2.38 -3.90; Rh -2.73 0.04 -3.90; Rh 1.40 2.35 -3.90; N -0.39 -4.54 1.75; N 4.13 1.93 1.75; N -3.73 2.61 1.75; N 2.50 -3.81 1.78; N -4.56 -0.26 1.78; N 2.05 4.08 1.78; N 0.83 -3.34 4.21; N -3.31 0.95 4.21; N 2.48 2.39 4.21; Ti -1.65 0.47 5.45; Ti 0.42 -1.67 5.45; Ti 1.23 1.20 5.45; Rh -5.35 1.57 -1.53; Rh -4.06 3.90 -1.53; Ti 4.95 -1.43 2.97; Ti 1.25 -5.02 2.97; Ti -4.97 1.43 2.97; Ti 3.72 3.59 2.97; Rh -4.03 2.35 -3.82; Rh 4.03 -2.35 -3.83; Rh -4.05 -2.31 -3.83; Rh 0.02 4.67 -3.83; N -2.06 -4.05 4.22; N 4.54 0.24 4.22; N -2.48 3.81 4.22; N 3.72 -2.62 4.23; Ti -5.38 3.10 0.59; Rh -0.01 -1.56 -6.07; Rh 1.36 0.78 -6.07; Rh -1.35 0.79 -6.07; Rh 5.38 -3.10 -1.53; Ti -2.47 -2.37 5.47; Ti -0.82 3.33 5.47; Ti 3.30 -0.95 5.47; N 5.37 -3.10 1.81; Rh -2.67 4.66 -3.82; Rh -5.38 -0.01 -3.82; N 0.00 0.00 6.62; Ti 4.14 -4.31 2.97; Rh -2.71 -1.54 -6.05; Rh 2.69 -1.57 -6.05; Rh 0.01 3.12 -6.05; Ti -0.40 -4.53 5.45; Ti -3.72 2.61 5.45; Ti 4.12 1.92 5.45; Ti 2.48 -3.83 5.47; N -0.81 -2.84 6.64; N 2.87 0.72 6.64; N -2.05 2.13 6.64; N -2.89 -0.69 6.65; N 2.05 -2.16 6.65; N 0.85 2.86 6.65; Rh -2.69 3.11 -6.04; Rh -4.05 0.79 -6.04; N -5.37 3.10 4.21; Rh -6.72 3.85 -1.53; Ti -1.24 -1.15 7.83; Ti 1.62 -0.49 7.83; Ti -0.38 1.65 7.83; Rh -6.70 2.32 -3.83; N 6.61 -1.91 4.23; Rh -5.39 4.65 -3.82; Rh -1.34 5.43 -6.02; Rh -5.38 -1.55 -6.02; Ti 6.19 -0.23 5.47; Ti 5.38 -3.10 5.49; Rh 1.35 -0.79 -8.22; Rh -1.36 -0.77 -8.22; Rh 0.01 1.56 -8.22; Ti 7.03 -3.57 2.98; N 4.92 -1.44 6.70; N 1.26 -5.03 6.67; N -4.99 1.43 6.67; N 3.73 3.60 6.67; Ti 0.80 -3.37 7.85; Ti -3.32 0.99 7.85; Ti 2.52 2.38 7.85; N 5.79 -4.77 4.23; Rh -5.37 3.11 -6.04; Rh -0.02 -3.11 -8.22; Rh -2.69 1.58 -8.22; Rh 2.71 1.54 -8.22; N 4.16 -4.32 6.70; Ti 4.50 0.24 7.84; Ti 3.65 -2.68 7.84; Rh -6.71 0.78 -6.04; Rh -4.04 5.41 -6.04; Rh 2.69 -3.11 -8.22; Rh -4.03 -0.77 -8.22; Rh 1.35 3.88 -8.22; Rh -2.70 -3.11 -8.22; Rh 4.05 -0.78 -8.22; Rh -1.34 3.90 -8.22; Rh 0.00 0.00 9.94; Rh -5.36 1.56 -8.24; Rh -4.04 3.89 -8.24; Ti -5.37 3.10 7.82; Ti 2.91 -5.53 7.84; Rh -8.07 4.67 -3.82; Rh 5.38 -3.10 -8.22; Rh 1.39 -2.26 9.97; Rh -2.65 -0.08 9.97; Rh 1.26 2.34 9.97; Rh -1.32 -2.40 9.96; Rh 2.74 0.05 9.96; Rh -1.42 2.35 9.96; N 7.04 -3.54 6.70; Rh 0.00 0.00 -10.35; Ti 6.60 -1.81 7.84; Rh -8.04 3.11 -6.04; Rh -6.72 5.43 -6.04; Ti 7.45 -5.24 5.47; Rh 1.30 -2.35 -10.39; Rh -2.69 0.05 -10.39; Rh 2.71 -0.03 -10.39; Rh 1.39 2.31 -10.39; Rh -1.39 -2.33 -10.39; Rh -1.33 2.37 -10.39; Ti 5.88 -4.81 7.84; Rh -0.03 -4.67 9.93; Rh 4.06 2.31 9.93; Rh -4.03 2.37 9.93; Rh 4.10 -2.26 10.09; Rh 2.63 -4.56 9.98; Rh -6.72 3.87 -8.24; Rh 5.48 0.00 9.98; Rh -4.04 -2.31 -10.42; Rh 4.02 -2.34 -10.42; Rh -4.03 2.36 -10.42; Rh 0.02 4.66 -10.42; Rh -5.36 0.02 -10.42; Rh -2.71 4.66 -10.42; Rh 5.29 -4.63 10.09; Rh 6.74 -2.41 10.09; Ti 8.71 -4.02 7.84; Rh -9.40 5.44 -6.02; Rh -6.69 2.31 -10.42; Rh -5.40 4.65 -10.42; Rh 8.01 -4.75 9.98; Rh -8.06 4.64 -10.42"}, "run_times": ["relaxations with the learned potential PET-MAD, which propose the guest's sites, 3 runs (108 to 187 atoms): 100 to 575 s each on 16 vCPUs (AMD EPYC).", "r²SCAN relaxation, 3 runs (108 to 109 atoms): 225 to 236 s each on 8 vCPUs (AMD EPYC, Intel Xeon).", "r²SCAN single point, with a search for lower electronic states, in the DFT code, 2 runs (108 to 109 atoms): 41 to 44 s each on one H100.", "r²SCAN single point, with a search for lower electronic states, in the DFT code, 14 runs (108 to 188 atoms): 43 to 190 s each on one H200.", "PBEsol stresses of the perfect crystal, for its lattice, in the DFT code (1 atoms): 6 s on 16 vCPUs (AMD EPYC).", "PBEsol single point, with a search for lower electronic states, in the DFT code, 7 runs (108 to 188 atoms): 21 to 84 s each on one H200.", "RPBE stresses of the perfect crystal, for its lattice, in the DFT code (1 atoms): 5 s on 16 vCPUs (AMD EPYC).", "RPBE single point, with a search for lower electronic states, in the DFT code (108 atoms): 32 s on one H100.", "RPBE single point, with a search for lower electronic states, in the DFT code, 6 runs (108 to 188 atoms): 23 to 99 s each on one H200.", "r²SCAN relaxation, 10 runs (187 to 188 atoms): 333 to 936 s each on 16 vCPUs (AMD EPYC, Intel Xeon).", "r²SCAN single point, with a search for lower electronic states, in the DFT code, in which at least one calculation stopped for want of memory (187 atoms): 1,911 s on 16 vCPUs (Intel Xeon).", "PBEsol single point, with a search for lower electronic states, in the DFT code, in which at least one calculation stopped for want of memory, 2 runs (187 to 188 atoms): 1,026 to 1,083 s each on 16 vCPUs (AMD EPYC).", "RPBE single point, with a search for lower electronic states, in the DFT code, in which at least one calculation stopped for want of memory, 2 runs (187 to 188 atoms): 1,012 to 1,122 s each on 16 vCPUs (AMD EPYC).", "r²SCAN relaxation, 6 runs (187 to 188 atoms): 51 to 79 s each on one H200."]}